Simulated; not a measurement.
{"material": "amorphous Mg₀.₆Si₀.₄O₁.₀₂N₀.₂₅ on GaN", "family": "amorphous insulators on GaN and silicon carbide", "design": {"channel": "GaN", "host": "Mg", "guest": "Si", "share": 0.4, "nitrogen": 0.2}, "what": "one periodic stack of amorphous Mg₀.₆Si₀.₄O₁.₀₂N₀.₂₅ and GaN(0001), with two interfaces", "formula": "Ga120Mg36H18N138O66Si24", "method": "Quenched from the melt with the learned potential PET-MAD, and partly relaxed in r²SCAN with the channel's inner planes held. The barriers use this stack's line-up, HSE06 edges for the channel, and dielectric-dependent PBE0 edges for the vibrating glass. The channel is two mirrored halves, whose backs are capped with hydrogen and face each other across a gap.", "check_against_measurements": {"summary": "Barriers for holes were compared with 18 photoemission values from three groups, mostly of simple oxides on GaN. A change of insulator within one group's values was 0.63 eV off, against 1.03 eV for predicting no change, but among the metal oxides alone it was hardly better than predicting no change. Barriers for electrons failed the same check (1.6 eV off, no better than no change), and oxynitrides, the interface's own dipole and the other properties are unchecked.", "properties": {"barrier for holes": {"bar": "missed, with an error in a change of 0.63 eV, where 0.5 was allowed and predicting no change gives 1.03", "least_change_taken_as_resolved": "0.65 eV"}}, "failed": {"barrier for electrons": "an error in a change of 1.63 eV, against a bar of 0.50 and 1.60 for predicting no change"}}, "known_limit": "Against 12 measured cases on GaN and SiC, ten of this method's conduction edges were within about 0.8 eV, as often high as low. MgO's was about 3 eV too low, and that of an oxide of Al and Ti 1.5 eV too high. So a change in the barrier for electrons between insulators was no better than predicting none.", "caveats": ["By our own rule, a cell is partly crystallised if its cations' strongest Bragg peak is over half a perfect crystal's. Glassy ones have 0.15 to 0.4 of it, and some lie between.", "The hybrid's gaps of these glasses can miss those of real films by about 2 eV either way. Silica's is 9.9 eV against a measured 8.9 (Afanas'ev and Stesmans, 2000), and MgO's barriers on GaN are 2.3 eV for holes and 0.1 for electrons, against a measured 1.2 and 2.8 (Supardan and colleagues, 2019)."], "why_null": "On GaN, this method put the conduction edge about 3 eV too low for MgO, and 1.5 eV too high for an oxide of Al and Ti, so it gives no barrier for electrons for insulators like those.", "against_photoemission": "This very pair wasn't compared. In the check's MgO on GaN, the insulator's conduction edge over the channel's valence edge is 2.91 eV below one group's measured value, and the barrier for holes is 1.12 eV above one group's measured value. Nitrogen moves the valence edge, and this design may miss by another amount.", "quench_ps": 13.8, "partly_crystallised": false, "strongest_bragg_peak_of_the_cations": 0.182, "barriers_ev": {"electrons": null, "holes": 0.126}, "r2scan_gap_at_one_k_point_ev": 0.585, "largest_force_left_ev_angstrom": 0.243, "structure_from_learned_potential": {"lattice_angstrom": [[9.567, 5.524, 0.0], [-9.567, 5.524, 0.0], [0.0, 0.0, 47.67]], "sites_fractional": [["Ga", 0.0029, 0.5095, 0.5866], ["Ga", 0.173, 0.8406, 0.5875], ["Ga", 0.0014, 0.0043, 0.5844], ["Ga", 0.1639, 0.3368, 0.5882], ["Ga", 0.3324, 0.6682, 0.5876], ["Ga", 0.3393, 0.1691, 0.5892], ["Ga", 0.4919, 0.4971, 0.5911], ["Ga", 0.6648, 0.8359, 0.5837], ["Ga", 0.5067, 0.0043, 0.5914], ["Ga", 0.6686, 0.3467, 0.5893], ["Ga", 0.8331, 0.6731, 0.5883], ["Ga", 0.8317, 0.1719, 0.5862], ["N", 0.1707, 0.6733, 0.5741], ["N", 0.3421, 0.0057, 0.5751], ["N", 0.1709, 0.1724, 0.5757], ["N", 0.332, 0.5014, 0.5749], ["N", 0.4989, 0.8347, 0.5748], ["N", 0.4977, 0.3379, 0.5754], ["N", 0.6605, 0.6653, 0.5767], ["N", 0.8312, 0.0024, 0.5739], ["N", 0.6667, 0.1764, 0.5755], ["N", 0.8361, 0.5095, 0.5744], ["N", 0.0017, 0.8359, 0.5741], ["N", 0.9992, 0.3376, 0.5747], ["Ga", 0.1673, 0.6676, 0.5335], ["Ga", 0.3352, 0.0012, 0.5343], ["Ga", 0.1691, 0.1687, 0.534], ["Ga", 0.3338, 0.5001, 0.5341], ["Ga", 0.4984, 0.8339, 0.5335], ["Ga", 0.4996, 0.3338, 0.5344], ["Ga", 0.6653, 0.6646, 0.534], ["Ga", 0.8333, 0.0008, 0.5326], ["Ga", 0.6653, 0.1679, 0.5345], ["Ga", 0.8332, 0.5005, 0.5338], ["Ga", 0.0005, 0.8324, 0.5335], ["Ga", 0.0004, 0.3342, 0.5336], ["N", 0.0, 0.5, 0.5207], ["N", 0.1667, 0.8333, 0.5207], ["N", 0.0, 0.0, 0.5207], ["N", 0.1667, 0.3333, 0.5207], ["N", 0.3333, 0.6667, 0.5207], ["N", 0.3333, 0.1667, 0.5207], ["N", 0.5, 0.5, 0.5207], ["N", 0.6667, 0.8333, 0.5207], ["N", 0.5, 0.0, 0.5207], ["N", 0.6667, 0.3333, 0.5207], ["N", 0.8333, 0.6667, 0.5207], ["N", 0.8333, 0.1667, 0.5207], ["Ga", 0.0, 0.5, 0.4796], ["Ga", 0.1667, 0.8333, 0.4796], ["Ga", 0.0, 0.0, 0.4796], ["Ga", 0.1667, 0.3333, 0.4796], ["Ga", 0.3333, 0.6667, 0.4796], ["Ga", 0.3333, 0.1667, 0.4796], ["Ga", 0.5, 0.5, 0.4796], ["Ga", 0.6667, 0.8333, 0.4796], ["Ga", 0.5, 0.0, 0.4796], ["Ga", 0.6667, 0.3333, 0.4796], ["Ga", 0.8333, 0.6667, 0.4796], ["Ga", 0.8333, 0.1667, 0.4796], ["N", 0.1667, 0.6667, 0.4662], ["N", 0.3333, 1.0, 0.4662], ["N", 0.1667, 0.1667, 0.4662], ["N", 0.3333, 0.5, 0.4662], ["N", 0.5, 0.8333, 0.4662], ["N", 0.5, 0.3333, 0.4662], ["N", 0.6667, 0.6667, 0.4662], ["N", 0.8333, 1.0, 0.4662], ["N", 0.6667, 0.1667, 0.4662], ["N", 0.8333, 0.5, 0.4662], ["N", 0.0, 0.8333, 0.4662], ["N", 1.0, 0.3333, 0.4662], ["Ga", 0.1667, 0.6667, 0.4251], ["Ga", 0.3333, 1.0, 0.4251], ["Ga", 0.1667, 0.1667, 0.4251], ["Ga", 0.3333, 0.5, 0.4251], ["Ga", 0.5, 0.8333, 0.4251], ["Ga", 0.5, 0.3333, 0.4251], ["Ga", 0.6667, 0.6667, 0.4251], ["Ga", 0.8333, 1.0, 0.4251], ["Ga", 0.6667, 0.1667, 0.4251], ["Ga", 0.8333, 0.5, 0.4251], ["Ga", 0.0, 0.8333, 0.4251], ["Ga", 1.0, 0.3333, 0.4251], ["N", 0.0, 0.5, 0.4117], ["N", 0.1667, 0.8333, 0.4117], ["N", 0.0, 0.0, 0.4117], ["N", 0.1667, 0.3333, 0.4117], ["N", 0.3333, 0.6667, 0.4117], ["N", 0.3333, 0.1667, 0.4117], ["N", 0.5, 0.5, 0.4117], ["N", 0.6667, 0.8333, 0.4117], ["N", 0.5, 0.0, 0.4117], ["N", 0.6667, 0.3333, 0.4117], ["N", 0.8333, 0.6667, 0.4117], ["N", 0.8333, 0.1667, 0.4117], ["Ga", 0.0, 0.5, 0.3707], ["Ga", 0.1667, 0.8333, 0.3707], ["Ga", 0.0, 0.0, 0.3707], ["Ga", 0.1667, 0.3333, 0.3707], ["Ga", 0.3333, 0.6667, 0.3707], ["Ga", 0.3333, 0.1667, 0.3707], ["Ga", 0.5, 0.5, 0.3707], ["Ga", 0.6667, 0.8333, 0.3707], ["Ga", 0.5, 0.0, 0.3707], ["Ga", 0.6667, 0.3333, 0.3707], ["Ga", 0.8333, 0.6667, 0.3707], ["Ga", 0.8333, 0.1667, 0.3707], ["N", 0.1667, 0.6667, 0.3572], ["N", 0.3333, 1.0, 0.3572], ["N", 0.1667, 0.1667, 0.3572], ["N", 0.3333, 0.5, 0.3572], ["N", 0.5, 0.8333, 0.3572], ["N", 0.5, 0.3333, 0.3572], ["N", 0.6667, 0.6667, 0.3572], ["N", 0.8333, 1.0, 0.3572], ["N", 0.6667, 0.1667, 0.3572], ["N", 0.8333, 0.5, 0.3572], ["N", 0.0, 0.8333, 0.3572], ["N", 1.0, 0.3333, 0.3572], ["H", 0.3333, 1.0, 0.3358], ["H", 0.1667, 0.1667, 0.3358], ["H", 0.3333, 0.5, 0.3358], ["H", 0.5, 0.8333, 0.3358], ["H", 0.6667, 0.6667, 0.3358], ["H", 0.6667, 0.1667, 0.3358], ["H", 0.8333, 0.5, 0.3358], ["H", 0.0, 0.8333, 0.3358], ["H", 1.0, 0.3333, 0.3358], ["Ga", 0.9961, 0.4987, 0.9981], ["Ga", 0.1688, 0.8326, 0.0007], ["Ga", 0.006, 0.0004, 0.0027], ["Ga", 0.1696, 0.3331, 0.0023], ["Ga", 0.3353, 0.6668, 0.9956], ["Ga", 0.336, 0.164, 0.0004], ["Ga", 0.5034, 0.4995, 0.9982], ["Ga", 0.6714, 0.8322, 0.9997], ["Ga", 0.502, 0.9945, 0.001], ["Ga", 0.6619, 0.3278, 0.001], ["Ga", 0.8351, 0.669, 0.0021], ["Ga", 0.8413, 0.1646, 0.0022], ["N", 0.1654, 0.6635, 0.0119], ["N", 0.3363, 0.9964, 0.0144], ["N", 0.1715, 0.1669, 0.0145], ["N", 0.3364, 0.5009, 0.0127], ["N", 0.5042, 0.8302, 0.0126], ["N", 0.4994, 0.3315, 0.0136], ["N", 0.6669, 0.666, 0.0136], ["N", 0.8365, 0.9971, 0.0143], ["N", 0.6717, 0.1646, 0.0131], ["N", 0.8285, 0.4973, 0.0132], ["N", 0.0041, 0.8336, 0.0149], ["N", 0.0028, 0.3362, 0.0138], ["Ga", 0.1671, 0.6659, 0.0534], ["Ga", 0.3335, 0.9994, 0.0549], ["Ga", 0.168, 0.167, 0.0553], ["Ga", 0.3347, 0.5015, 0.0537], ["Ga", 0.5, 0.832, 0.0539], ["Ga", 0.4997, 0.3336, 0.0545], ["Ga", 0.6659, 0.6663, 0.0545], ["Ga", 0.833, 0.9989, 0.0552], ["Ga", 0.6671, 0.1663, 0.0546], ["Ga", 0.8331, 0.4995, 0.0545], ["Ga", 0.0011, 0.8333, 0.0554], ["Ga", 0.0007, 0.3348, 0.0548], ["N", 0.0, 0.5, 0.0679], ["N", 0.1667, 0.8333, 0.0679], ["N", 0.0, 0.0, 0.0679], ["N", 0.1667, 0.3333, 0.0679], ["N", 0.3333, 0.6667, 0.0679], ["N", 0.3333, 0.1667, 0.0679], ["N", 0.5, 0.5, 0.0679], ["N", 0.6667, 0.8333, 0.0679], ["N", 0.5, 0.0, 0.0679], ["N", 0.6667, 0.3333, 0.0679], ["N", 0.8333, 0.6667, 0.0679], ["N", 0.8333, 0.1667, 0.0679], ["Ga", 0.0, 0.5, 0.109], ["Ga", 0.1667, 0.8333, 0.109], ["Ga", 0.0, 0.0, 0.109], ["Ga", 0.1667, 0.3333, 0.109], ["Ga", 0.3333, 0.6667, 0.109], ["Ga", 0.3333, 0.1667, 0.109], ["Ga", 0.5, 0.5, 0.109], ["Ga", 0.6667, 0.8333, 0.109], ["Ga", 0.5, 0.0, 0.109], ["Ga", 0.6667, 0.3333, 0.109], ["Ga", 0.8333, 0.6667, 0.109], ["Ga", 0.8333, 0.1667, 0.109], ["N", 0.1667, 0.6667, 0.1224], ["N", 0.3333, 1.0, 0.1224], ["N", 0.1667, 0.1667, 0.1224], ["N", 0.3333, 0.5, 0.1224], ["N", 0.5, 0.8333, 0.1224], ["N", 0.5, 0.3333, 0.1224], ["N", 0.6667, 0.6667, 0.1224], ["N", 0.8333, 1.0, 0.1224], ["N", 0.6667, 0.1667, 0.1224], ["N", 0.8333, 0.5, 0.1224], ["N", 0.0, 0.8333, 0.1224], ["N", 1.0, 0.3333, 0.1224], ["Ga", 0.1667, 0.6667, 0.1634], ["Ga", 0.3333, 1.0, 0.1634], ["Ga", 0.1667, 0.1667, 0.1634], ["Ga", 0.3333, 0.5, 0.1634], ["Ga", 0.5, 0.8333, 0.1634], ["Ga", 0.5, 0.3333, 0.1634], ["Ga", 0.6667, 0.6667, 0.1634], ["Ga", 0.8333, 1.0, 0.1634], ["Ga", 0.6667, 0.1667, 0.1634], ["Ga", 0.8333, 0.5, 0.1634], ["Ga", 0.0, 0.8333, 0.1634], ["Ga", 1.0, 0.3333, 0.1634], ["N", 0.0, 0.5, 0.1769], ["N", 0.1667, 0.8333, 0.1769], ["N", 0.0, 0.0, 0.1769], ["N", 0.1667, 0.3333, 0.1769], ["N", 0.3333, 0.6667, 0.1769], ["N", 0.3333, 0.1667, 0.1769], ["N", 0.5, 0.5, 0.1769], ["N", 0.6667, 0.8333, 0.1769], ["N", 0.5, 0.0, 0.1769], ["N", 0.6667, 0.3333, 0.1769], ["N", 0.8333, 0.6667, 0.1769], ["N", 0.8333, 0.1667, 0.1769], ["Ga", 0.0, 0.5, 0.2179], ["Ga", 0.1667, 0.8333, 0.2179], ["Ga", 0.0, 0.0, 0.2179], ["Ga", 0.1667, 0.3333, 0.2179], ["Ga", 0.3333, 0.6667, 0.2179], ["Ga", 0.3333, 0.1667, 0.2179], ["Ga", 0.5, 0.5, 0.2179], ["Ga", 0.6667, 0.8333, 0.2179], ["Ga", 0.5, 0.0, 0.2179], ["Ga", 0.6667, 0.3333, 0.2179], ["Ga", 0.8333, 0.6667, 0.2179], ["Ga", 0.8333, 0.1667, 0.2179], ["N", 0.1667, 0.6667, 0.2314], ["N", 0.3333, 1.0, 0.2314], ["N", 0.1667, 0.1667, 0.2314], ["N", 0.3333, 0.5, 0.2314], ["N", 0.5, 0.8333, 0.2314], ["N", 0.5, 0.3333, 0.2314], ["N", 0.6667, 0.6667, 0.2314], ["N", 0.8333, 1.0, 0.2314], ["N", 0.6667, 0.1667, 0.2314], ["N", 0.8333, 0.5, 0.2314], ["N", 0.0, 0.8333, 0.2314], ["N", 1.0, 0.3333, 0.2314], ["H", 0.3333, 1.0, 0.2528], ["H", 0.1667, 0.1667, 0.2528], ["H", 0.3333, 0.5, 0.2528], ["H", 0.5, 0.8333, 0.2528], ["H", 0.6667, 0.6667, 0.2528], ["H", 0.6667, 0.1667, 0.2528], ["H", 0.8333, 0.5, 0.2528], ["H", 0.0, 0.8333, 0.2528], ["H", 1.0, 0.3333, 0.2528], ["O", 0.8205, 0.2568, 0.9098], ["O", 0.7149, 0.8528, 0.9595], ["Mg", 0.3916, 0.5245, 0.8415], ["O", 0.7177, 0.0932, 0.6737], ["O", 0.5516, 0.2113, 0.6716], ["O", 0.1844, 0.1556, 0.7545], ["Mg", 0.165, 0.0107, 0.6408], ["O", 0.218, 0.2536, 0.8594], ["N", 0.344, 0.6731, 0.9568], ["Mg", 0.3195, 0.4873, 0.9477], ["O", 0.5043, 0.0002, 0.9613], ["O", 0.7235, 0.4208, 0.7692], ["Mg", 0.5028, 0.332, 0.647], ["O", 0.4024, 0.1699, 0.7382], ["O", 0.1575, 0.3072, 0.9623], ["O", 0.4535, 0.379, 0.7687], ["O", 0.4554, 0.9344, 0.7545], ["Mg", 0.6907, 0.1581, 0.878], ["O", 0.1904, 0.4743, 0.8328], ["O", 0.7373, 0.6619, 0.7603], ["Si", 0.2991, 0.4963, 0.6411], ["Mg", 0.2807, 0.8217, 0.7768], ["O", 0.1564, 0.849, 0.9607], ["N", 0.9463, 0.6104, 0.74], ["Si", 0.8897, 0.6012, 0.8325], ["Mg", 0.6871, 0.5104, 0.881], ["O", 0.5667, 0.5914, 0.8784], ["Mg", 0.9668, 0.3461, 0.6435], ["O", 0.213, 0.4011, 0.7708], ["Si", 0.3371, 0.5773, 0.7745], ["O", 0.0365, 0.6876, 0.6757], ["O", 0.6357, 0.3079, 0.8761], ["N", 0.025, 0.1784, 0.9138], ["Si", 0.4887, 0.2304, 0.8925], ["O", 0.7117, 0.5035, 0.9231], ["Mg", 0.4128, 0.0371, 0.6526], ["Mg", 0.531, 0.8257, 0.9356], ["N", 0.8464, 0.3817, 0.6708], ["Mg", 0.8804, 0.209, 0.7229], ["Si", 0.0561, 0.2884, 0.7835], ["O", 0.7602, 0.4578, 0.8219], ["O", 0.5181, 0.0017, 0.864], ["Mg", 0.1091, 0.6157, 0.876], ["O", 0.1539, 0.362, 0.6273], ["O", 0.4524, 0.6204, 0.8003], ["O", 0.8354, 0.1621, 0.6252], ["Si", 0.8195, 0.0048, 0.7638], ["O", 0.8923, 0.1761, 0.8672], ["Mg", 0.7438, 0.7652, 0.7951], ["Mg", 0.9785, 0.8023, 0.7548], ["Si", 0.0637, 0.8416, 0.6859], ["Si", 0.5542, 0.0072, 0.7831], ["N", 0.2143, 0.6276, 0.7843], ["O", 0.1931, 0.8575, 0.6256], ["N", 0.3328, 0.1255, 0.9611], ["O", 0.1716, 0.0043, 0.915], ["O", 0.9977, 0.9955, 0.6232], ["Mg", 0.2334, 0.7448, 0.9347], ["Mg", 0.5556, 0.8435, 0.7404], ["O", 0.0645, 0.6853, 0.9109], ["O", 0.0042, 0.5257, 0.625], ["O", 0.831, 0.7126, 0.6272], ["Si", 0.6986, 0.0317, 0.6419], ["N", 0.5412, 0.9903, 0.6293], ["Si", 0.1744, 0.9981, 0.9485], ["Si", 0.339, 0.2778, 0.7456], ["Mg", 0.9077, 0.604, 0.9374], ["O", 0.3117, 0.6402, 0.6265], ["O", 0.9059, 0.7451, 0.8152], ["O", 0.6229, 0.2748, 0.9612], ["N", 0.2831, 0.0997, 0.8167], ["Mg", 0.2178, 0.0166, 0.7315], ["Si", 0.8659, 0.7975, 0.8473], ["O", 0.9439, 0.4795, 0.9612], ["O", 0.0468, 0.4145, 0.7215], ["N", 0.8725, 0.6599, 0.8642], ["Si", 0.6059, 0.7489, 0.8703], ["O", 0.9531, 0.8771, 0.6688], ["Si", 0.9631, 0.2749, 0.8959], ["Mg", 0.0687, 0.2735, 0.844], ["Mg", 0.2541, 0.478, 0.7142], ["Si", 0.8551, 0.8474, 0.949], ["O", 0.9817, 0.9359, 0.8635], ["O", 0.4992, 0.1235, 0.9156], ["Mg", 0.112, 0.0524, 0.7919], ["O", 0.8814, 0.8409, 0.9165], ["Si", 0.553, 0.4375, 0.9338], ["O", 0.7164, 0.2291, 0.7168], ["Si", 0.869, 0.8651, 0.6402], ["N", 0.5891, 0.1715, 0.7853], ["O", 0.3942, 0.8205, 0.9084], ["O", 0.6624, 0.4746, 0.7212], ["N", 0.4527, 0.7311, 0.8576], ["N", 0.4358, 0.3279, 0.9105], ["Mg", 0.1645, 0.687, 0.6434], ["O", 0.3657, 0.1453, 0.8688], ["O", 0.7373, 0.8969, 0.6396], ["O", 0.4506, 0.3785, 0.8321], ["N", 0.9824, 0.3857, 0.7939], ["O", 0.0604, 0.189, 0.8073], ["Mg", 0.8087, 0.2968, 0.9475], ["O", 0.9089, 0.9311, 0.7746], ["Mg", 0.3568, 0.9884, 0.8397], ["O", 0.6701, 0.8693, 0.895], ["O", 0.8581, 0.7159, 0.9639], ["O", 0.7613, 0.982, 0.7318], ["Mg", 0.7796, 0.3256, 0.7961], ["O", 0.6694, 0.4184, 0.624], ["Si", 0.4821, 0.1276, 0.9496], ["O", 0.0442, 0.8761, 0.7172], ["Mg", 0.0326, 0.8303, 0.8932], ["O", 0.2706, 0.5069, 0.6732], ["Mg", 0.6049, 0.2674, 0.7425], ["O", 0.8794, 0.1697, 0.9628], ["O", 0.2234, 0.9646, 0.6768], ["Mg", 0.5742, 0.3893, 0.8003], ["N", 0.4972, 0.4931, 0.9594], ["O", 0.0784, 0.4294, 0.887], ["Mg", 0.2179, 0.1896, 0.8979], ["Mg", 0.5332, 0.5358, 0.7381], ["O", 0.1813, 0.9195, 0.7687], ["O", 0.3507, 0.3715, 0.719], ["Mg", 0.845, 0.529, 0.6454], ["O", 0.4308, 0.9124, 0.8072], ["Mg", 0.0444, 0.5154, 0.7563], ["O", 0.0366, 0.5956, 0.8313], ["Si", 0.1134, 0.5273, 0.8116], ["N", 0.6716, 0.9436, 0.7844], ["N", 0.0176, 0.0102, 0.9607], ["Si", 0.326, 0.2227, 0.8411], ["Si", 0.4092, 0.8402, 0.8747], ["Mg", 0.3747, 0.101, 0.7803], ["O", 0.2555, 0.8105, 0.8628], ["Si", 0.0178, 0.1699, 0.949], ["Mg", 0.9546, 0.5153, 0.703], ["N", 0.7151, 0.7952, 0.8396], ["O", 0.3485, 0.1601, 0.6287], ["Si", 0.7765, 0.5458, 0.7465], ["N", 0.4146, 0.6342, 0.7425], ["Si", 0.7043, 0.2382, 0.6826], ["Mg", 0.5353, 0.8123, 0.8195], ["O", 0.4316, 0.4731, 0.6305], ["O", 0.935, 0.1778, 0.7608], ["Mg", 0.876, 0.9906, 0.8902]]}, "structure_after_r2scan": {"lattice_angstrom": [[9.567, 5.524, 0.0], [-9.567, 5.524, 0.0], [0.0, 0.0, 47.67]], "sites_fractional": [["Ga", 0.0007, 0.5045, 0.5869], ["Ga", 0.1715, 0.8358, 0.587], ["Ga", 1.0, 0.0009, 0.5851], ["Ga", 0.1625, 0.333, 0.5883], ["Ga", 0.331, 0.6641, 0.5883], ["Ga", 0.3375, 0.165, 0.5895], ["Ga", 0.4906, 0.4932, 0.5919], ["Ga", 0.6634, 0.833, 0.585], ["Ga", 0.5059, 0.0002, 0.5911], ["Ga", 0.6668, 0.3435, 0.5897], ["Ga", 0.8323, 0.6696, 0.5888], ["Ga", 0.831, 0.1688, 0.5865], ["N", 0.1692, 0.6681, 0.574], ["N", 0.341, 0.0025, 0.5749], ["N", 0.1691, 0.1687, 0.5757], ["N", 0.3312, 0.4981, 0.5751], ["N", 0.4973, 0.8299, 0.5747], ["N", 0.496, 0.3348, 0.5754], ["N", 0.6597, 0.6627, 0.577], ["N", 0.8301, 0.9989, 0.5742], ["N", 0.6662, 0.1739, 0.5756], ["N", 0.8344, 0.5064, 0.5746], ["N", 0.0002, 0.833, 0.5741], ["N", 0.9982, 0.3341, 0.5745], ["Ga", 0.1673, 0.667, 0.5337], ["Ga", 0.3353, 0.001, 0.5344], ["Ga", 0.1687, 0.1682, 0.5343], ["Ga", 0.3337, 0.5, 0.5344], ["Ga", 0.4983, 0.8331, 0.5338], ["Ga", 0.4993, 0.3336, 0.5347], ["Ga", 0.665, 0.6645, 0.5345], ["Ga", 0.833, 0.0003, 0.533], ["Ga", 0.6654, 0.1679, 0.5347], ["Ga", 0.8331, 0.5004, 0.5341], ["Ga", 0.0001, 0.8322, 0.5337], ["Ga", 0.0002, 0.3338, 0.5338], ["N", 0.0, 0.5, 0.5207], ["N", 0.1667, 0.8333, 0.5207], ["N", 0.0, 0.0, 0.5207], ["N", 0.1667, 0.3333, 0.5207], ["N", 0.3333, 0.6667, 0.5207], ["N", 0.3333, 0.1667, 0.5207], ["N", 0.5, 0.5, 0.5207], ["N", 0.6667, 0.8333, 0.5207], ["N", 0.5, 0.0, 0.5207], ["N", 0.6667, 0.3333, 0.5207], ["N", 0.8333, 0.6667, 0.5207], ["N", 0.8333, 0.1667, 0.5207], ["Ga", 0.0, 0.5, 0.4796], ["Ga", 0.1667, 0.8333, 0.4796], ["Ga", 0.0, 0.0, 0.4796], ["Ga", 0.1667, 0.3333, 0.4796], ["Ga", 0.3333, 0.6667, 0.4796], ["Ga", 0.3333, 0.1667, 0.4796], ["Ga", 0.5, 0.5, 0.4796], ["Ga", 0.6667, 0.8333, 0.4796], ["Ga", 0.5, 0.0, 0.4796], ["Ga", 0.6667, 0.3333, 0.4796], ["Ga", 0.8333, 0.6667, 0.4796], ["Ga", 0.8333, 0.1667, 0.4796], ["N", 0.1667, 0.6667, 0.4662], ["N", 0.3333, 1.0, 0.4662], ["N", 0.1667, 0.1667, 0.4662], ["N", 0.3333, 0.5, 0.4662], ["N", 0.5, 0.8333, 0.4662], ["N", 0.5, 0.3333, 0.4662], ["N", 0.6667, 0.6667, 0.4662], ["N", 0.8333, 1.0, 0.4662], ["N", 0.6667, 0.1667, 0.4662], ["N", 0.8333, 0.5, 0.4662], ["N", 0.0, 0.8333, 0.4662], ["N", 1.0, 0.3333, 0.4662], ["Ga", 0.1667, 0.6667, 0.4251], ["Ga", 0.3333, 1.0, 0.4251], ["Ga", 0.1667, 0.1667, 0.4251], ["Ga", 0.3333, 0.5, 0.4251], ["Ga", 0.5, 0.8333, 0.4251], ["Ga", 0.5, 0.3333, 0.4251], ["Ga", 0.6667, 0.6667, 0.4251], ["Ga", 0.8333, 1.0, 0.4251], ["Ga", 0.6667, 0.1667, 0.4251], ["Ga", 0.8333, 0.5, 0.4251], ["Ga", 0.0, 0.8333, 0.4251], ["Ga", 1.0, 0.3333, 0.4251], ["N", 0.0, 0.5, 0.4117], ["N", 0.1667, 0.8333, 0.4117], ["N", 0.0, 0.0, 0.4117], ["N", 0.1667, 0.3333, 0.4117], ["N", 0.3333, 0.6667, 0.4117], ["N", 0.3333, 0.1667, 0.4117], ["N", 0.5, 0.5, 0.4117], ["N", 0.6667, 0.8333, 0.4117], ["N", 0.5, 0.0, 0.4117], ["N", 0.6667, 0.3333, 0.4117], ["N", 0.8333, 0.6667, 0.4117], ["N", 0.8333, 0.1667, 0.4117], ["Ga", 0.0, 0.5, 0.3707], ["Ga", 0.1667, 0.8333, 0.3707], ["Ga", 0.0, 0.0, 0.3707], ["Ga", 0.1667, 0.3333, 0.3707], ["Ga", 0.3333, 0.6667, 0.3707], ["Ga", 0.3333, 0.1667, 0.3707], ["Ga", 0.5, 0.5, 0.3707], ["Ga", 0.6667, 0.8333, 0.3707], ["Ga", 0.5, 0.0, 0.3707], ["Ga", 0.6667, 0.3333, 0.3707], ["Ga", 0.8333, 0.6667, 0.3707], ["Ga", 0.8333, 0.1667, 0.3707], ["N", 0.1667, 0.6667, 0.3572], ["N", 0.3333, 1.0, 0.3572], ["N", 0.1667, 0.1667, 0.3572], ["N", 0.3333, 0.5, 0.3572], ["N", 0.5, 0.8333, 0.3572], ["N", 0.5, 0.3333, 0.3572], ["N", 0.6667, 0.6667, 0.3572], ["N", 0.8333, 1.0, 0.3572], ["N", 0.6667, 0.1667, 0.3572], ["N", 0.8333, 0.5, 0.3572], ["N", 0.0, 0.8333, 0.3572], ["N", 1.0, 0.3333, 0.3572], ["H", 0.3333, 1.0, 0.3358], ["H", 0.1667, 0.1667, 0.3358], ["H", 0.3333, 0.5, 0.3358], ["H", 0.5, 0.8333, 0.3358], ["H", 0.6667, 0.6667, 0.3358], ["H", 0.6667, 0.1667, 0.3358], ["H", 0.8333, 0.5, 0.3358], ["H", 0.0, 0.8333, 0.3358], ["H", 1.0, 0.3333, 0.3358], ["Ga", 0.9938, 0.498, 0.9981], ["Ga", 0.1675, 0.8334, 0.0008], ["Ga", 0.0037, 0.0006, 0.0028], ["Ga", 0.1679, 0.3323, 0.0023], ["Ga", 0.3307, 0.6655, 0.9964], ["Ga", 0.3349, 0.1648, 0.0004], ["Ga", 0.5032, 0.5006, 0.9945], ["Ga", 0.6694, 0.832, 0.0001], ["Ga", 0.5005, 0.9943, 0.0009], ["Ga", 0.6602, 0.3267, 0.0007], ["Ga", 0.8333, 0.6688, 0.0023], ["Ga", 0.8394, 0.1646, 0.0024], ["N", 0.1616, 0.6636, 0.0125], ["N", 0.3357, 0.997, 0.0146], ["N", 0.1699, 0.1664, 0.0146], ["N", 0.3366, 0.4996, 0.0121], ["N", 0.5023, 0.8301, 0.0129], ["N", 0.4987, 0.334, 0.0128], ["N", 0.664, 0.6643, 0.0132], ["N", 0.8353, 0.9974, 0.0147], ["N", 0.6702, 0.1636, 0.0136], ["N", 0.8266, 0.4971, 0.0133], ["N", 0.0024, 0.8339, 0.015], ["N", 0.002, 0.3365, 0.014], ["Ga", 0.1662, 0.6659, 0.0535], ["Ga", 0.3335, 0.9995, 0.0548], ["Ga", 0.1678, 0.1671, 0.0551], ["Ga", 0.3354, 0.5012, 0.0532], ["Ga", 0.4998, 0.8323, 0.0539], ["Ga", 0.4997, 0.3347, 0.0538], ["Ga", 0.6649, 0.6654, 0.054], ["Ga", 0.8329, 0.9991, 0.0552], ["Ga", 0.6668, 0.1662, 0.0546], ["Ga", 0.8327, 0.4994, 0.0543], ["Ga", 0.0008, 0.8333, 0.0553], ["Ga", 0.0008, 0.335, 0.0547], ["N", 0.0, 0.5, 0.0679], ["N", 0.1667, 0.8333, 0.0679], ["N", 0.0, 0.0, 0.0679], ["N", 0.1667, 0.3333, 0.0679], ["N", 0.3333, 0.6667, 0.0679], ["N", 0.3333, 0.1667, 0.0679], ["N", 0.5, 0.5, 0.0679], ["N", 0.6667, 0.8333, 0.0679], ["N", 0.5, 0.0, 0.0679], ["N", 0.6667, 0.3333, 0.0679], ["N", 0.8333, 0.6667, 0.0679], ["N", 0.8333, 0.1667, 0.0679], ["Ga", 0.0, 0.5, 0.109], ["Ga", 0.1667, 0.8333, 0.109], ["Ga", 0.0, 0.0, 0.109], ["Ga", 0.1667, 0.3333, 0.109], ["Ga", 0.3333, 0.6667, 0.109], ["Ga", 0.3333, 0.1667, 0.109], ["Ga", 0.5, 0.5, 0.109], ["Ga", 0.6667, 0.8333, 0.109], ["Ga", 0.5, 0.0, 0.109], ["Ga", 0.6667, 0.3333, 0.109], ["Ga", 0.8333, 0.6667, 0.109], ["Ga", 0.8333, 0.1667, 0.109], ["N", 0.1667, 0.6667, 0.1224], ["N", 0.3333, 1.0, 0.1224], ["N", 0.1667, 0.1667, 0.1224], ["N", 0.3333, 0.5, 0.1224], ["N", 0.5, 0.8333, 0.1224], ["N", 0.5, 0.3333, 0.1224], ["N", 0.6667, 0.6667, 0.1224], ["N", 0.8333, 1.0, 0.1224], ["N", 0.6667, 0.1667, 0.1224], ["N", 0.8333, 0.5, 0.1224], ["N", 0.0, 0.8333, 0.1224], ["N", 1.0, 0.3333, 0.1224], ["Ga", 0.1667, 0.6667, 0.1634], ["Ga", 0.3333, 1.0, 0.1634], ["Ga", 0.1667, 0.1667, 0.1634], ["Ga", 0.3333, 0.5, 0.1634], ["Ga", 0.5, 0.8333, 0.1634], ["Ga", 0.5, 0.3333, 0.1634], ["Ga", 0.6667, 0.6667, 0.1634], ["Ga", 0.8333, 1.0, 0.1634], ["Ga", 0.6667, 0.1667, 0.1634], ["Ga", 0.8333, 0.5, 0.1634], ["Ga", 0.0, 0.8333, 0.1634], ["Ga", 1.0, 0.3333, 0.1634], ["N", 0.0, 0.5, 0.1769], ["N", 0.1667, 0.8333, 0.1769], ["N", 0.0, 0.0, 0.1769], ["N", 0.1667, 0.3333, 0.1769], ["N", 0.3333, 0.6667, 0.1769], ["N", 0.3333, 0.1667, 0.1769], ["N", 0.5, 0.5, 0.1769], ["N", 0.6667, 0.8333, 0.1769], ["N", 0.5, 0.0, 0.1769], ["N", 0.6667, 0.3333, 0.1769], ["N", 0.8333, 0.6667, 0.1769], ["N", 0.8333, 0.1667, 0.1769], ["Ga", 0.0, 0.5, 0.2179], ["Ga", 0.1667, 0.8333, 0.2179], ["Ga", 0.0, 0.0, 0.2179], ["Ga", 0.1667, 0.3333, 0.2179], ["Ga", 0.3333, 0.6667, 0.2179], ["Ga", 0.3333, 0.1667, 0.2179], ["Ga", 0.5, 0.5, 0.2179], ["Ga", 0.6667, 0.8333, 0.2179], ["Ga", 0.5, 0.0, 0.2179], ["Ga", 0.6667, 0.3333, 0.2179], ["Ga", 0.8333, 0.6667, 0.2179], ["Ga", 0.8333, 0.1667, 0.2179], ["N", 0.1667, 0.6667, 0.2314], ["N", 0.3333, 1.0, 0.2314], ["N", 0.1667, 0.1667, 0.2314], ["N", 0.3333, 0.5, 0.2314], ["N", 0.5, 0.8333, 0.2314], ["N", 0.5, 0.3333, 0.2314], ["N", 0.6667, 0.6667, 0.2314], ["N", 0.8333, 1.0, 0.2314], ["N", 0.6667, 0.1667, 0.2314], ["N", 0.8333, 0.5, 0.2314], ["N", 0.0, 0.8333, 0.2314], ["N", 1.0, 0.3333, 0.2314], ["H", 0.3333, 1.0, 0.2528], ["H", 0.1667, 0.1667, 0.2528], ["H", 0.3333, 0.5, 0.2528], ["H", 0.5, 0.8333, 0.2528], ["H", 0.6667, 0.6667, 0.2528], ["H", 0.6667, 0.1667, 0.2528], ["H", 0.8333, 0.5, 0.2528], ["H", 0.0, 0.8333, 0.2528], ["H", 1.0, 0.3333, 0.2528], ["O", 0.7893, 0.2179, 0.9111], ["O", 0.7116, 0.8555, 0.9608], ["Mg", 0.328, 0.4703, 0.8435], ["O", 0.7168, 0.0815, 0.6732], ["O", 0.5432, 0.1939, 0.6708], ["O", 0.1586, 0.1044, 0.7538], ["Mg", 0.166, 0.0008, 0.6413], ["O", 0.1971, 0.2343, 0.8583], ["N", 0.3268, 0.6692, 0.958], ["Mg", 0.3089, 0.4877, 0.948], ["O", 0.4955, 0.9937, 0.9613], ["O", 0.6664, 0.353, 0.7634], ["Mg", 0.4997, 0.3208, 0.648], ["O", 0.3896, 0.1354, 0.7404], ["O", 0.1533, 0.3046, 0.9626], ["O", 0.4083, 0.3295, 0.7708], ["O", 0.4286, 0.8936, 0.7566], ["Mg", 0.6557, 0.1196, 0.8801], ["O", 0.1374, 0.424, 0.8338], ["O", 0.6736, 0.5887, 0.7692], ["Si", 0.2936, 0.487, 0.6416], ["Mg", 0.2544, 0.7872, 0.7823], ["O", 0.1511, 0.8498, 0.9614], ["N", 0.9035, 0.5669, 0.7425], ["Si", 0.8692, 0.589, 0.8294], ["Mg", 0.6891, 0.4843, 0.88], ["O", 0.5806, 0.5917, 0.8965], ["Mg", 0.965, 0.3389, 0.6447], ["O", 0.1729, 0.3543, 0.7712], ["Si", 0.2976, 0.5287, 0.7753], ["O", 0.025, 0.6684, 0.6747], ["O", 0.6183, 0.2828, 0.8752], ["N", 0.016, 0.1768, 0.9139], ["Si", 0.4731, 0.2213, 0.8927], ["O", 0.7018, 0.4838, 0.922], ["Mg", 0.4099, 0.0202, 0.6521], ["Mg", 0.512, 0.8246, 0.9367], ["N", 0.8357, 0.3677, 0.6706], ["Mg", 0.8615, 0.1791, 0.7211], ["Si", 0.0145, 0.2414, 0.7828], ["O", 0.7303, 0.4593, 0.8173], ["O", 0.4925, 0.9592, 0.864], ["Mg", 0.0594, 0.6009, 0.8762], ["O", 0.1502, 0.3542, 0.6271], ["O", 0.4104, 0.5612, 0.8023], ["O", 0.8365, 0.1562, 0.6251], ["Si", 0.7881, 0.9606, 0.7606], ["O", 0.8699, 0.1513, 0.8682], ["Mg", 0.7344, 0.7527, 0.7941], ["Mg", 0.9568, 0.7636, 0.753], ["Si", 0.0666, 0.8258, 0.6855], ["Si", 0.5302, 0.9537, 0.7859], ["N", 0.1827, 0.5853, 0.7851], ["O", 0.1912, 0.8474, 0.6247], ["N", 0.3291, 0.1258, 0.9614], ["O", 0.1638, 0.0049, 0.9156], ["O", 0.0002, 0.9889, 0.6237], ["Mg", 0.2106, 0.7316, 0.9354], ["Mg", 0.5191, 0.7944, 0.7415], ["O", 0.0451, 0.6845, 0.9122], ["O", 0.9993, 0.5158, 0.6251], ["O", 0.8334, 0.7074, 0.6277], ["Si", 0.6998, 0.0238, 0.6414], ["N", 0.5426, 0.9804, 0.6283], ["Si", 0.1705, 0.9987, 0.9491], ["Si", 0.3095, 0.2302, 0.745], ["Mg", 0.8885, 0.5944, 0.9377], ["O", 0.3071, 0.6321, 0.6271], ["O", 0.8866, 0.7425, 0.8167], ["O", 0.6203, 0.2636, 0.9627], ["N", 0.2707, 0.0769, 0.8178], ["Mg", 0.2149, 0.9645, 0.7398], ["Si", 0.8443, 0.7736, 0.8501], ["O", 0.9366, 0.4763, 0.9613], ["O", 0.0228, 0.385, 0.7211], ["N", 0.8672, 0.6384, 0.8633], ["Si", 0.5823, 0.7194, 0.8775], ["O", 0.9582, 0.872, 0.6697], ["Si", 0.9373, 0.2586, 0.896], ["Mg", 0.0278, 0.2169, 0.8419], ["Mg", 0.2268, 0.4419, 0.7147], ["Si", 0.8487, 0.8474, 0.9498], ["O", 0.9559, 0.9182, 0.8647], ["O", 0.4871, 0.1174, 0.916], ["Mg", 0.0961, 0.0084, 0.7915], ["O", 0.8694, 0.8401, 0.9172], ["Si", 0.5483, 0.4748, 0.9247], ["O", 0.7027, 0.2056, 0.7156], ["Si", 0.8726, 0.8592, 0.6411], ["N", 0.5789, 0.1197, 0.7887], ["O", 0.3681, 0.8035, 0.9094], ["O", 0.6457, 0.492, 0.7186], ["N", 0.4214, 0.6766, 0.8639], ["N", 0.4238, 0.3269, 0.9077], ["Mg", 0.1582, 0.677, 0.6436], ["O", 0.3485, 0.1259, 0.8698], ["O", 0.7405, 0.8905, 0.6392], ["O", 0.4325, 0.3609, 0.8347], ["N", 0.9417, 0.3408, 0.7933], ["O", 0.0192, 0.1356, 0.8055], ["Mg", 0.8012, 0.2933, 0.947], ["O", 0.8798, 0.8857, 0.7682], ["Mg", 0.342, 0.9594, 0.84], ["O", 0.6443, 0.8584, 0.898], ["O", 0.8514, 0.7143, 0.9641], ["O", 0.7192, 0.9404, 0.7297], ["Mg", 0.7406, 0.3061, 0.7963], ["O", 0.6651, 0.4121, 0.6244], ["Si", 0.4777, 0.126, 0.95], ["O", 0.056, 0.8453, 0.7178], ["Mg", 0.0243, 0.8344, 0.8953], ["O", 0.2587, 0.4902, 0.6736], ["Mg", 0.5787, 0.1706, 0.7457], ["O", 0.8769, 0.1708, 0.9635], ["O", 0.2248, 0.9406, 0.6749], ["Mg", 0.5399, 0.4515, 0.7998], ["N", 0.4967, 0.5068, 0.9554], ["O", 0.0318, 0.4199, 0.889], ["Mg", 0.2082, 0.1898, 0.8984], ["Mg", 0.4937, 0.4948, 0.7377], ["O", 0.1335, 0.8583, 0.7737], ["O", 0.3189, 0.3268, 0.7191], ["Mg", 0.842, 0.5209, 0.6464], ["O", 0.4115, 0.8579, 0.8101], ["Mg", 0.0124, 0.4781, 0.7567], ["O", 0.0046, 0.5678, 0.8274], ["Si", 0.0725, 0.4825, 0.811], ["N", 0.6474, 0.8879, 0.7841], ["N", 0.0126, 0.0096, 0.9611], ["Si", 0.3104, 0.1998, 0.8421], ["Si", 0.3787, 0.8008, 0.8757], ["Mg", 0.4133, 0.1538, 0.7872], ["O", 0.2303, 0.7743, 0.8619], ["Si", 0.0124, 0.1692, 0.9491], ["Mg", 0.9302, 0.4918, 0.7043], ["N", 0.68, 0.7458, 0.8465], ["O", 0.3466, 0.1523, 0.6285], ["Si", 0.7305, 0.5, 0.7469], ["N", 0.3773, 0.5882, 0.7439], ["Si", 0.6956, 0.2227, 0.6819], ["Mg", 0.5054, 0.7536, 0.8236], ["O", 0.4278, 0.4669, 0.6309], ["O", 0.9019, 0.1342, 0.7587], ["Mg", 0.8527, 0.978, 0.8916]]}, "definitions": "The barrier for holes is the channel's valence edge less the insulator's, and that for electrons is the insulator's conduction edge less the channel's. By our own rule, the glass's valence edge passes over one filled level for every 20 anions, which in oxides usually puts it 0.2 to 0.7 eV under the highest, and with nitrogen can put it further. Its conduction edge passes over up to as many empty levels that are spread over fewer than ten atoms.", "run_times": ["r²SCAN and HSE06 on the channel's crystal (4 atoms): 11 s on 16 vCPUs (Intel Xeon).", "melt, quench and vibrations of the glass with PET-MAD, 6 runs (125 atoms): 2,626 to 3,524 s each on 4 vCPUs (AMD EPYC).", "r²SCAN relaxation of the glass in the DFT code, 6 runs (125 atoms): 134 to 455 s each on 16 vCPUs (AMD EPYC, Intel Xeon).", "levels of the glass in the DFT code, once with HSE06 and twice with dielectric-dependent PBE0, 6 runs (125 atoms): 234 to 472 s each on 16 vCPUs (AMD EPYC, Intel Xeon).", "melt and quench of the insulator on the channel with PET-MAD, 10 runs (312 atoms): 884 to 1,759 s each on 16 vCPUs (AMD EPYC, Intel Xeon).", "r²SCAN relaxation of the stack in the DFT code, 10 runs (402 atoms): 502 to 1,183 s each on 16 vCPUs (AMD EPYC, Intel Xeon)."]}